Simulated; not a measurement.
{"formula": "HfNbCAs", "space_group": "P-6m2", "property": "electric field gradients and quadrupole couplings", "method": {"name": "r²SCAN", "program": "dft", "known_error": "In our tests on 74 crystals, 83 quadrupole couplings of various elements lay typically 10% from the measured ones, and within 25% four times in five, though small ones can be far off."}, "notes": ["The gradients are for atoms at rest. Vzz is the tensor's principal value of largest size. A coupling is the size of eQVzz/h, for the isotope's tabulated quadrupole moment Q (Stone, IAEA, INDC(NDS)-0833, 2021). A site's number counts its element's sites in the structure's order.", "Spin–orbit coupling is left out, which can move the gradients at and beside Hf. In our tests it moved some heavy elements' by next to nothing, and Bi's in Bi₂Se₃ by over half."], "caution": "Some of these results are doubtful; see the notes after them.", "structure": {"cell": {"a": 3.378, "c": 12.129}, "sites": [["Hf", "2g", 0, 0, 0.3453], ["Nb", "2h", "1/3", "2/3", 0.1489], ["C", "2i", "2/3", "1/3", 0.2465], ["As", "1a", 0, 0, 0], ["As", "1d", "1/3", "2/3", 0.5]], "relaxed_in": "r²SCAN", "starting_structure": "a calculated one from the Open Quantum Materials Database"}, "values": {"sites": {"Hf": {"Vzz_1e21_V_per_m2": 1.21, "asymmetry": 0.0, "isotope": "177Hf", "quadrupole_coupling_size_MHz": 98.8, "highest_NQR_line_MHz": 21.2}, "Nb": {"Vzz_1e21_V_per_m2": -1.75, "asymmetry": 0.0, "isotope": "93Nb", "quadrupole_coupling_size_MHz": 13.5, "highest_NQR_line_MHz": 2.25}, "C": {"Vzz_1e21_V_per_m2": 0.01}, "As1": {"Vzz_1e21_V_per_m2": -4.17, "asymmetry": 0.0, "Vzz_axis": "along c", "isotope": "75As", "quadrupole_coupling_size_MHz": 31.4, "highest_NQR_line_MHz": 15.7}, "As2": {"Vzz_1e21_V_per_m2": -1.29, "asymmetry": 0.0, "Vzz_axis": "along c", "isotope": "75As", "quadrupole_coupling_size_MHz": 9.68, "highest_NQR_line_MHz": 4.84}}}, "ground_state": {"method": "r²SCAN", "program": "dft", "energy_above_hull_meV_per_atom": 12, "magnetic_order": "none"}, "notes_on_the_results": {"notes": ["By Löwdin's projections, As1's p orbital along the axis of Vzz holds 1.28 electrons, and the two across it 1.20 each on average; As2's p orbital along the axis of Vzz holds 1.31 electrons, and the two across it 1.26 each on average. These counts move charge from anions to cations, so they compare only between sites with like neighbours, and to about 0.03 electron. In our tests an imbalance of under 0.2 electron followed the gradient poorly.", "At Hf, Nb and C, a coarser mesh of k-points may change the gradient by up to a quarter, or by 0.04 × 10²¹ V/m² where it is small.", "At C the asymmetry comes out as 0.00. Only Vzz is given as a value, and it shows only that the gradient is near zero, since in a metal so small a one may be mostly the k-mesh's noise.", "The remaining notes are on the crystal's structure and ground state.", "The crystal lies 12 meV per atom above another structure of this formula, one from OQMD in space group P-3m1."]}, "run_times": {"this_property": ["r²SCAN single point with electric field gradients (8 atoms, 4,032 k-points): 37 s on 16 vCPUs (Intel Xeon).", "r²SCAN single point with electric field gradients (8 atoms, 2,166 k-points): 74 s on 4 vCPUs (Intel Xeon).", "r²SCAN single point (8 atoms, 900 k-points): 66 s on 4 vCPUs (Intel Xeon).", "Together these used 19 vCPU-minutes."]}}